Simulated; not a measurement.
{"formula": "Ac2H2SeS", "space_group": "P-3m1", "property": "electric field gradients and quadrupole couplings", "method": {"name": "r²SCAN", "program": "dft", "known_error": "In our tests on 74 crystals, 83 quadrupole couplings of various elements lay typically 10% from the measured ones, and within 25% four times in five, though small ones can be far off."}, "notes": ["The gradients are for atoms at rest. Vzz is the tensor's principal value of largest size. A coupling is the size of eQVzz/h, for the isotope's tabulated quadrupole moment Q (Stone, IAEA, INDC(NDS)-0833, 2021).", "We haven't compared a gradient at Ac with measurement, so the known error doesn't cover it.", "Our tests had no ²H.", "The values leave out spin–orbit coupling.", "The remaining notes are on the crystal's structure and ground state.", "The gap in r²SCAN is typically 20 to 30% too narrow, by our tests."], "structure": {"cell": {"a": 4.267, "c": 8.074}, "sites": [["Ac", "2d", "1/3", "2/3", 0.2589], ["H", "2d", "1/3", "2/3", 0.7398], ["Se", "1a", 0, 0, 0], ["S", "1b", 0, 0, 0.5]], "relaxed_in": "r²SCAN", "starting_structure": "a calculated one from the Alexandria database"}, "values": {"sites": {"Ac": {"Vzz_1e21_V_per_m2": 20.3, "asymmetry": 0.0}, "H": {"Vzz_1e21_V_per_m2": -0.35, "asymmetry": 0.0, "isotope": "2H", "quadrupole_coupling_size_MHz": 0.024, "highest_NQR_line_MHz": 0.018}, "Se": {"Vzz_1e21_V_per_m2": 2.09, "asymmetry": 0.0}, "S": {"Vzz_1e21_V_per_m2": 0.31, "asymmetry": 0.0, "Vzz_axis": "along c", "isotope": "33S", "quadrupole_coupling_size_MHz": 0.521, "highest_NQR_line_MHz": 0.261}}}, "ground_state": {"method": "r²SCAN", "program": "dft", "energy_above_hull_meV_per_atom": 1, "magnetic_order": "none"}, "notes_on_the_results": {"notes": ["By Löwdin's projections, S's p orbital along the axis of Vzz holds 1.53 electrons, and the two across it 1.55 each on average. These counts move charge from anions to cations, so they compare only between sites with like neighbours, and to about 0.03 electron. In our tests an imbalance of under 0.2 electron followed the gradient poorly."]}, "run_times": {"this_property": ["r²SCAN single point with electric field gradients (6 atoms, 375 k-points): 14 s on 4 vCPUs (Intel Xeon).", "r²SCAN single point (6 atoms, 375 k-points): 17 s on 4 vCPUs (Intel Xeon).", "Together these used 2.1 vCPU-minutes."]}}